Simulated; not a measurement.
{"formula": "CaMg3Ga2", "space_group": "C2/m", "property": "orbital make-up of the electronic states", "method": {"name": "r²SCAN, with Löwdin's projections of the states", "program": "our DFT code", "known_error": "In our tests on 61 crystals, our DFT code and VASP agreed within 0.05 eV on a centre and 1 point on a share nine times in ten, but another choice of orbitals often changes a share by 10 to 60% of itself, and typically moves a centre by 0.1 eV, or by 0.3 for an early metal's d and 0.7 for a metal's p."}, "notes": ["Our DFT code projects the states on free atoms' orbitals, made orthogonal by Löwdin's method, and our own script averages over energy, so counts and shares are approximate.", "A shell's centre is the mean energy of the middle 80% of its filled states, over all its element's atoms, and its marks are the means around their 10% and 90% points. Its count includes its share of the bonds, so a formally empty shell has one too.", "Energies are from the Fermi level, and states are counted down to −17 eV. A shell may have gaps between its marks, so its centre is a mean and needn't be a level. Weight in a distant band can pull a mark far out, and the centre too.", "Densities of states are of both spins, and are converged to about 5%, except beside narrow peaks and in dips. Those at the Fermi level are averaged over about 0.1 eV, so beside a steep edge they take in its tail.", "The rest of the states lies in shells that aren't named, such as most elements' outer s, or in no orbital, as between the atoms. Most metals' empty p shells aren't projected on, so their neighbours' counts and shares take in part of that weight.", "The empty d shell of Ca is projected on for the shares, and not for the counts.", "The d shell of Ca is wide enough to take in part of the neighbours' states, so its weight at the Fermi level can be too high."], "values": {"filled_shells": {"Ga 4s": {"electrons_per_atom": 1.5, "centre_eV": -6.19, "lower_mark_eV": -7.9, "upper_mark_eV": -2.4}, "Ga 4p": {"electrons_per_atom": 3.5, "centre_eV": -1.89, "lower_mark_eV": -4.4, "upper_mark_eV": -0.4}}, "states_at_the_fermi_level_per_eV_per_atom": 0.35, "mean_states_per_eV_per_atom_in_ranges_from_the_fermi_level": {"−1.5 to 0 eV": 0.48, "−0.3 to 0 eV": 0.42, "0 to 0.3 eV": 0.29, "0 to 1.5 eV": 0.31}, "shares_at_the_fermi_level_percent": {"Ga 4p": 63, "Ca 3d": 16, "Ga 4s": 3, "the rest": 19}, "states_at_the_fermi_level_per_eV_per_atom_of_its_element": {"Ca 3d": 0.33, "Ga 4s": 0.028, "Ga 4p": 0.67}}, "structure": {"cell": {"a": 16.164, "b": 4.494, "c": 8.456, "beta": 116.9}, "sites": [["Ca", "4i", 0.1451, 0, 0.0747], ["Mg", "4i", 0.0373, 0, 0.3617], ["Mg", "4i", 0.3175, 0, 0.5441], ["Mg", "4i", 0.3922, 0, 0.2814], ["Ga", "4i", 0.197, 0, 0.7017], ["Ga", "4i", 0.4824, 0, 0.8457]], "relaxed_in": "r²SCAN", "starting_structure": "a calculated one from the Alexandria database"}, "ground_state": {"method": "r²SCAN", "program": "our DFT code", "energy_above_hull_meV_per_atom": 26, "magnetic_order": "none"}, "notes_on_the_results": {"notes": ["Within 1.5 eV of the Fermi level the density of states, per eV and atom and averaged over about 0.1 eV, is highest (0.57) at −0.55 eV. Within 1.5 eV of the Fermi level it is lowest (0.24) at +0.50 eV.", "The remaining notes are on the crystal's structure and ground state.", "Another structure of this formula, one from Alexandria in space group Immm, lies 9 meV per atom below the crystal."]}, "run_times": {"this_property": ["Our DFT code, r²SCAN single point with density of states, 2 runs (12 atoms, 320 k-points, 2,025-point k-mesh for the density of states): 66 s to 1.8 min each on 16 vCPUs (AMD EPYC).", "Of these, the runs added for the analysis of the shells (methods run: r²SCAN) used 18 vCPU-minutes.", "Of these, the runs added for the analysis of the Fermi level (methods run: r²SCAN) used 29 vCPU-minutes.", "A calculation may also rest on runs that weren't added for it."]}}